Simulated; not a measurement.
{"formula": "K2YbCdAs2", "space_group": "P-4m2", "property": "effective masses", "method": {"name": "r²SCAN+rVV10 without spin–orbit coupling or phonons, as the bare bands' conductivity masses, averaged over each edge's carriers at 300 K", "program": "The DFT code and BoltzTraP2 26.3.1"}, "notes": ["A carrier's mass is the harmonic mean over directions.", "The distance to the next band is the least at one k-point, among the states within 0.1 eV of the edge.", "Spin–orbit coupling on its heavy atoms can change the masses markedly.", "Values are capped at 50 mₑ. A heavier mass is only rough, and the interpolation's noise can make it far too light.", "Coordinates of k are in the reciprocal axes of the conventional cell.", "The remaining notes are on the crystal's structure and ground state.", "r²SCAN binds trivalent Yb too weakly, by about 0.6 eV for each Yb atom beyond its usual error, and divalent YbCl₂ by 0.4, in our tests against measurement.", "r²SCAN puts ytterbium's filled 4f states too high, so the real gap may be much wider than r²SCAN's.", "The ground state's two gaps alone don't show whether spin–orbit coupling has inverted the bands.", "With spin–orbit coupling a gap in r²SCAN+rVV10 is usually too narrow, unless the bands are inverted, so it needn't be nearer the real one than the gap without."], "caution": "Some of these results are doubtful; see the notes after them.", "structure": {"cell": {"a": 4.684, "c": 7.872}, "sites": [["K", "2g", 0, 0.5, 0.3615], ["Yb", "1a", 0, 0, 0], ["Cd", "1b", 0.5, 0.5, 0], ["As", "2g", 0, 0.5, 0.7961]], "relaxed_in": "r²SCAN+rVV10", "starting_structure": "a calculated one from the Open Quantum Materials Database"}, "values": {"electron_mass_mₑ": 0.56, "electron_masses_by_direction_mₑ": {"in the ab plane": 0.53, "along c": 0.62}, "electron_density_of_states_mass_mₑ": 0.59, "effective_density_of_conduction_states_at_300_K_per_cm3": 1.1e+19, "conduction_bottom_at": "Γ", "distance_to_the_next_conduction_band_eV": 0.65, "hole_mass_mₑ": "over 50", "hole_masses_by_direction_mₑ": {"in the ab plane": "over 50", "along c": "over 50"}, "hole_density_of_states_mass_mₑ": "over 50", "valence_top_at": "near k = (0.17, 0.17, 0.01)", "distance_to_the_next_valence_band_eV": 0.0}, "ground_state": {"method": "r²SCAN+rVV10", "program": "dft", "energy_above_hull_meV_per_atom": 0, "magnetic_order": "none"}, "notes_on_the_results": {"notes": ["Holes, whose edge lies at a point near k = (0.17, 0.17, 0.01): 57 mₑ in the ab plane and 1300 along c, with a harmonic mean of 83. Their density-of-states mass, with all bands and valleys, is 54 mₑ. At the edge's own wavevector, the next band lies 0.06 eV lower. Among the states within 0.1 eV of the edge, that vertical distance falls to zero.", "The gap of these bands, 0.18 eV, is well under HSE06's, 1.06, so their edges may be other states than the real ones, or have other shapes.", "r²SCAN+rVV10 puts ytterbium's filled 4f states too high, so the holes here may be theirs where a real crystal's aren't."], "on_the_method": {"known_error": "We have no test on bands as narrow as its holes', whose masses depend strongly on the functional, and whose real carriers often hop as small polarons."}}, "run_times": {"this_property": ["r²SCAN+rVV10 single point with band energies, 4 runs (6 atoms, 128 k-points): from 10 s (bands at 1 k-point) to 36 s (bands at 132 k-points) on 4 vCPUs (Intel Xeon), summing to 91 s.", "r²SCAN+rVV10 single point with band energies, 2 runs (6 atoms, 128 k-points, bands at 320 k-points): 14 to 15 s each on 16 vCPUs.", "BoltzTraP2, band interpolation and Boltzmann transport (6 atoms, 8 bands, 217 irreducible k-points): 7 s on 4 vCPUs (AMD EPYC).", "Together these used 14 vCPU-minutes."]}}